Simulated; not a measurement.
{"formula": "Ba2UNpS6", "space_group": "P2_1/c", "property": "band gap", "method": {"name": "HSE06, without phonons or spin–orbit coupling", "program": "dft", "known_error": "We have no test on such magnets, and in our tests on four magnetic dioxides of actinides HSE06 missed the measured gap by 0.3 eV on average."}, "notes": ["HSE06 with spin–orbit coupling isn't set up here for magnets.", "Spin–orbit coupling, which is left out, splits a partly filled f shell, and may change this gap markedly.", "Coordinates of k are in the reciprocal axes of the conventional cell.", "The remaining notes are on the crystal's structure and ground state.", "A partly filled 5f shell has several states in r²SCAN, and a calculation can end in one that is up to 0.1 eV per atom above the lowest, with another gap and another ranking of the magnetic orders.", "The ground state's moments on uranium and neptunium are the spins alone, without the orbital moments that spin–orbit coupling brings. The real moments on uranium and neptunium, and their order, may be quite different, or they may vanish.", "r²SCAN puts the filled 5f levels of uranium and neptunium too high and the empty ones too low, so the real gap may be much wider than r²SCAN's.", "The ground state's two gaps alone don't show whether spin–orbit coupling has inverted the bands.", "r²SCAN+rVV10 can choose the wrong magnetic order, or give one to a crystal that really has none."], "values": {"band_gap_eV": 1.12, "gap_type": "direct", "valence_top_at": "zone-boundary point k = (0.5, 0, 0)", "conduction_bottom_at": "zone-boundary point k = (0.5, 0, 0)", "least_direct_gap_eV": 1.12, "band_gap_with_spin_orbit_eV": null}, "structure": {"cell": {"a": 7.192, "b": 7.489, "c": 12.602, "beta": 124.76}, "sites": [["Ba", "4e", 0.2337, 0.0639, 0.7507], ["U", "2a", 0, 0, 0], ["Np", "2d", 0.5, 0, 0.5], ["S", "4e", 0.1457, 0.2071, 0.4525], ["S", "4e", 0.2502, 0.6953, 0.455], ["S", "4e", 0.3333, 0.0217, 0.2442]], "relaxed_in": "r²SCAN+rVV10", "starting_structure": "a calculated one from the Alexandria database"}, "ground_state": {"method": "r²SCAN+rVV10", "program": "dft", "energy_above_hull_meV_per_atom": 0, "band_gap_eV": 0.29, "band_gap_with_spin_orbit_eV": 0.11, "magnetic_order": "ferromagnetic"}, "notes_on_the_results": {"notes": ["Both edges belong to the majority spin."]}, "run_times": {"this_property": ["HSE06 single point with band energies (20 atoms, 18 k-points, bands at 8 k-points, spin-polarised): 19 min on 16 vCPUs (AMD EPYC).", "HSE06 single point with band energies (20 atoms, 18 k-points, bands at 8 k-points, spin-polarised): 23 min on 32 vCPUs (Intel Xeon).", "PBEsol+U single point, 2 runs (20 atoms, 4 k-points, spin-polarised): 5.2 to 8.0 min each on 4 vCPUs (Intel Xeon).", "PBEsol+U search for the lowest filling of the orbitals (20 atoms, 4 k-points, spin-polarised, light settings): 12 min on 4 vCPUs (Intel Xeon).", "Together these used 19 vCPU-hours."]}}